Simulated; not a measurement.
{"formula": "Cs2Cu2PaSe4", "space_group": "C2/m", "property": "altermagnetism and spin splitting", "method": {"name": "r²SCAN+rVV10", "program": "dft", "known_error": "Its classing of a given order agreed with a second analysis for all 137 antiferromagnets in our tests, so it is as sure as the calculated order and structure."}, "notes": ["These values belong to the calculated collinear order, which may well not be the real one, and another order would have others.", "The values leave out spin–orbit coupling.", "The remaining notes are on the crystal's structure and ground state.", "Few compounds of Pa have been made, so a missing competing phase is likelier than usual.", "A partly filled 5f shell has several states in r²SCAN, and a calculation can end in one that is up to 0.1 eV per atom above the lowest, with another gap and another ranking of the magnetic orders.", "The moments on protactinium are the spins alone, without the orbital moment, which opposes the spin and is usually as large or larger. The real moments on protactinium, and their order, may be quite different, or they may vanish.", "r²SCAN puts the filled 5f levels of protactinium too high and the empty ones too low, so the real gap may be much wider than r²SCAN's.", "With spin–orbit coupling a gap in r²SCAN+rVV10 is usually too narrow, so it needn't be nearer the real one than the gap without.", "r²SCAN+rVV10 can choose the wrong magnetic order, or give one to a crystal that really has none."], "caution": "The crystal's structure or ground state is in some doubt; see the notes after the results.", "values": {"is_altermagnet": false, "largest_spin_moment_within_a_sphere_μB": 0.98}, "structure": {"cell": {"a": 15.107, "b": 4.172, "c": 8.346, "beta": 108.11}, "sites": [["Cs", "4i", 0.1406, 0, 0.5619], ["Cu", "4i", 0.3226, 0, 0.0153], ["Pa", "2a", 0, 0, 0], ["Se", "4i", 0.1968, 0, 0.1552], ["Se", "4i", 0.4783, 0, 0.2252]], "relaxed_in": "r²SCAN+rVV10", "starting_structure": "a calculated one from the Alexandria database"}, "ground_state": {"method": "r²SCAN+rVV10", "program": "dft", "energy_above_hull_meV_per_atom": 0, "magnetic_order": "antiferromagnetic"}, "notes_on_the_results": {"notes": ["In the calculated order, spins are opposed in all of the Pa–Pa pairs at 4.17 Å. The real crystal's pattern can be another.", "It isn't an altermagnet, since a translation takes one spin's atoms to the other's, which makes the two spins' bands the same at every k-point. None of the orders that were searched is one.", "The remaining notes are on the crystal's structure and ground state.", "Against the structure on which the magnetic orders were first compared, the lowest one's relaxation strains the crystal by up to 2.4% and shifts atoms by up to 0.04 Å.", "The ground state's band edges weren't searched for again with spin–orbit coupling, so its gap with that may be too wide."]}}